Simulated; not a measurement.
{"series": "Ions by the loss of OEt from Al(OEt)X, in the gas", "what_changes": "the ligand X", "about": "These values are gathered from the members' own records, and the series may have further members that aren't given here. A pair of members is compared in the methods that have both. The methods disagree on it if two put it in opposite orders, each by more than any stated margin, and it's otherwise too close to tell if one is within that margin. Signs are counted likewise. A percentage is null where the mean size is within the margin. Agreement between methods doesn't show that they're right.", "quantities": [{"quantity": "the threshold at 0 K of dissociative attachment, with the electron on what is lost, in eV", "methods_and_checks": ["A threshold is the least energy that an electron has to bring for the parts at rest, with no barrier or resonance calculated, and a negative one means that the step gives out energy. Single points in PySCF, in a triple-zeta basis with diffuse functions (quadruple zeta for CCSD(T)), on ωB97X-D3(BJ) structures, with a shared spin–orbit shift and, unless the value is vertical, zero-point energy. A member may never have been made. Each ion has the lowest form that any start reached. Other isomers weren't searched for, and may lie lower. Thresholds of attachment aren't checked against measurements."], "members": [{"member": "e⁻ + AlH(OEt) → AlH + OEt⁻ (X = H)", "ωB97M-V": 1.67, "PBE0-D3(BJ)": 1.9, "r²SCAN-D4": 2.04, "B2GP-PLYP-D3(BJ)": 1.89, "CCSD(T)": 1.78}, {"member": "e⁻ + AlMe(OEt) → AlMe + OEt⁻ (X = Me)", "ωB97M-V": 1.61, "PBE0-D3(BJ)": 1.83, "r²SCAN-D4": 1.96, "B2GP-PLYP-D3(BJ)": 1.81, "CCSD(T)": 1.71}, {"member": "e⁻ + AlCl(OEt) → AlCl + OEt⁻ (X = Cl)", "ωB97M-V": 1.01, "PBE0-D3(BJ)": 1.27, "r²SCAN-D4": 1.41, "B2GP-PLYP-D3(BJ)": 1.27, "CCSD(T)": 1.19}, {"member": "e⁻ + Al(OEt)2 → Al(OEt) + OEt⁻ (X = OEt, ethoxo)", "ωB97M-V": 0.9, "PBE0-D3(BJ)": 1.15, "r²SCAN-D4": 1.27, "B2GP-PLYP-D3(BJ)": 1.14, "CCSD(T)": 1.08}], "agreement": {"margin": 0.05, "all methods": {"on_each_member's_sign": {"agree": 4, "disagree": 0}, "on_each_pair's_order": {"agree": 6, "disagree": 0}}, "PBE0-D3(BJ) against ωB97M-V": {"on_each_member's_sign": {"agree": 4, "disagree": 0}, "on_each_pair's_order": {"agree": 6, "disagree": 0}, "mean_difference": 0.24, "mean_absolute_difference_as_percent_of_the_mean_size": 18.5, "mean_absolute_difference_in_changes_between_members_as_percent_of_their_mean_size": 4.8}, "r²SCAN-D4 against ωB97M-V": {"on_each_member's_sign": {"agree": 4, "disagree": 0}, "on_each_pair's_order": {"agree": 6, "disagree": 0}, "mean_difference": 0.372, "mean_absolute_difference_as_percent_of_the_mean_size": 28.7, "mean_absolute_difference_in_changes_between_members_as_percent_of_their_mean_size": 5.2}, "B2GP-PLYP-D3(BJ) against ωB97M-V": {"on_each_member's_sign": {"agree": 4, "disagree": 0}, "on_each_pair's_order": {"agree": 6, "disagree": 0}, "mean_difference": 0.23, "mean_absolute_difference_as_percent_of_the_mean_size": 17.7, "mean_absolute_difference_in_changes_between_members_as_percent_of_their_mean_size": 6.9}, "CCSD(T) against ωB97M-V": {"on_each_member's_sign": {"agree": 4, "disagree": 0}, "on_each_pair's_order": {"agree": 6, "disagree": 0}, "mean_difference": 0.142, "mean_absolute_difference_as_percent_of_the_mean_size": 11.0, "mean_absolute_difference_in_changes_between_members_as_percent_of_their_mean_size": 10.7}}}, {"quantity": "the threshold at 0 K of dissociative ionisation, in eV", "methods_and_checks": ["A threshold is the least energy that an electron has to bring for the parts at rest, with no barrier or resonance calculated, and a negative one means that the step gives out energy. Single points in PySCF, in a triple-zeta basis with diffuse functions (quadruple zeta for CCSD(T)), on ωB97X-D3(BJ) structures, with a shared spin–orbit shift and, unless the value is vertical, zero-point energy. A member may never have been made. Each ion has the lowest form that any start reached. Other isomers weren't searched for, and may lie lower. The check that follows covers only the members that are marked as within it. On 16 measured thresholds of dissociative ionisation (of halomethanes, three hydrides and three carbonyls), ωB97M-V is off by a mean of 0.25 eV (2.1%), which passes the limit of 3% that was set beforehand, as do its trends."], "members": [{"member": "e⁻ + AlH(OEt) → AlH⁺ + OEt + 2 e⁻ (X = H)", "note": "OEt keeps 1 imaginary mode, of up to 64i cm⁻¹, which pushing the atoms that way didn't remove.", "ωB97M-V": 11.41, "PBE0-D3(BJ)": 11.49, "r²SCAN-D4": 11.55, "B2GP-PLYP-D3(BJ)": 11.6, "CCSD(T)": 11.73}, {"member": "e⁻ + AlMe(OEt) → AlMe⁺ + OEt + 2 e⁻ (X = Me)", "note": "OEt keeps 1 imaginary mode, of up to 64i cm⁻¹, which pushing the atoms that way didn't remove.", "ωB97M-V": 10.89, "PBE0-D3(BJ)": 10.93, "r²SCAN-D4": 11.01, "B2GP-PLYP-D3(BJ)": 11.09, "CCSD(T)": 11.22}, {"member": "e⁻ + AlCl(OEt) → AlCl⁺ + OEt + 2 e⁻ (X = Cl)", "note": "OEt keeps 1 imaginary mode, of up to 64i cm⁻¹, which pushing the atoms that way didn't remove.", "ωB97M-V": 11.84, "PBE0-D3(BJ)": 11.86, "r²SCAN-D4": 11.88, "B2GP-PLYP-D3(BJ)": 12.01, "CCSD(T)": 12.09}, {"member": "e⁻ + Al(OEt)2 → Al(OEt)⁺ + OEt + 2 e⁻ (X = OEt, ethoxo)", "note": "OEt keeps 1 imaginary mode, of up to 64i cm⁻¹, which pushing the atoms that way didn't remove.", "ωB97M-V": 11.19, "PBE0-D3(BJ)": 11.18, "r²SCAN-D4": 11.16, "B2GP-PLYP-D3(BJ)": 11.27, "CCSD(T)": 11.38}], "agreement": {"margin": 0.05, "all methods": {"on_each_member's_sign": {"agree": 4, "disagree": 0}, "on_each_pair's_order": {"agree": 6, "disagree": 0}}, "PBE0-D3(BJ) against ωB97M-V": {"on_each_member's_sign": {"agree": 4, "disagree": 0}, "on_each_pair's_order": {"agree": 6, "disagree": 0}, "mean_difference": 0.0325, "mean_absolute_difference_as_percent_of_the_mean_size": 0.3, "mean_absolute_difference_in_changes_between_members_as_percent_of_their_mean_size": 9.4}, "r²SCAN-D4 against ωB97M-V": {"on_each_member's_sign": {"agree": 4, "disagree": 0}, "on_each_pair's_order": {"agree": 6, "disagree": 0}, "mean_difference": 0.0675, "mean_absolute_difference_as_percent_of_the_mean_size": 0.7, "mean_absolute_difference_in_changes_between_members_as_percent_of_their_mean_size": 19.2}, "B2GP-PLYP-D3(BJ) against ωB97M-V": {"on_each_member's_sign": {"agree": 4, "disagree": 0}, "on_each_pair's_order": {"agree": 6, "disagree": 0}, "mean_difference": 0.16, "mean_absolute_difference_as_percent_of_the_mean_size": 1.4, "mean_absolute_difference_in_changes_between_members_as_percent_of_their_mean_size": 12.4}, "CCSD(T) against ωB97M-V": {"on_each_member's_sign": {"agree": 4, "disagree": 0}, "on_each_pair's_order": {"agree": 6, "disagree": 0}, "mean_difference": 0.273, "mean_absolute_difference_as_percent_of_the_mean_size": 2.4, "mean_absolute_difference_in_changes_between_members_as_percent_of_their_mean_size": 16.0}}}, {"quantity": "the threshold at 0 K of dissociative attachment, with the electron on what remains, in eV", "methods_and_checks": ["A threshold is the least energy that an electron has to bring for the parts at rest, with no barrier or resonance calculated, and a negative one means that the step gives out energy. Single points in PySCF, in a triple-zeta basis with diffuse functions (quadruple zeta for CCSD(T)), on ωB97X-D3(BJ) structures, with a shared spin–orbit shift and, unless the value is vertical, zero-point energy. A member may never have been made. Each ion has the lowest form that any start reached. Other isomers weren't searched for, and may lie lower. Thresholds of attachment aren't checked against measurements."], "members": [{"member": "e⁻ + AlH(OEt) → AlH⁻ + OEt (X = H)", "note": "OEt keeps 1 imaginary mode, of up to 64i cm⁻¹, which pushing the atoms that way didn't remove.", "ωB97M-V": 3.16, "PBE0-D3(BJ)": 3.03, "r²SCAN-D4": 3.11, "B2GP-PLYP-D3(BJ)": 3.38, "CCSD(T)": 3.23}, {"member": "e⁻ + AlCl(OEt) → AlCl⁻ + OEt (X = Cl)", "note": "OEt keeps 1 imaginary mode, of up to 64i cm⁻¹, which pushing the atoms that way didn't remove.", "ωB97M-V": 2.55, "PBE0-D3(BJ)": 2.46, "r²SCAN-D4": 2.58, "B2GP-PLYP-D3(BJ)": 2.78, "CCSD(T)": 2.7}], "agreement": {"margin": 0.05, "all methods": {"on_each_member's_sign": {"agree": 2, "disagree": 0}, "on_each_pair's_order": {"agree": 1, "disagree": 0}}, "PBE0-D3(BJ) against ωB97M-V": {"on_each_member's_sign": {"agree": 2, "disagree": 0}, "on_each_pair's_order": {"agree": 1, "disagree": 0}, "mean_difference": -0.11, "mean_absolute_difference_as_percent_of_the_mean_size": 3.9, "mean_absolute_difference_in_changes_between_members_as_percent_of_their_mean_size": 6.6}, "r²SCAN-D4 against ωB97M-V": {"on_each_member's_sign": {"agree": 2, "disagree": 0}, "on_each_pair's_order": {"agree": 1, "disagree": 0}, "mean_difference": -0.01, "mean_absolute_difference_as_percent_of_the_mean_size": 1.4, "mean_absolute_difference_in_changes_between_members_as_percent_of_their_mean_size": 13.1}, "B2GP-PLYP-D3(BJ) against ωB97M-V": {"on_each_member's_sign": {"agree": 2, "disagree": 0}, "on_each_pair's_order": {"agree": 1, "disagree": 0}, "mean_difference": 0.225, "mean_absolute_difference_as_percent_of_the_mean_size": 7.9, "mean_absolute_difference_in_changes_between_members_as_percent_of_their_mean_size": 1.6}, "CCSD(T) against ωB97M-V": {"on_each_member's_sign": {"agree": 2, "disagree": 0}, "on_each_pair's_order": {"agree": 1, "disagree": 0}, "mean_difference": 0.11, "mean_absolute_difference_as_percent_of_the_mean_size": 3.9, "mean_absolute_difference_in_changes_between_members_as_percent_of_their_mean_size": 13.1}}}]}